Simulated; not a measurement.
{"formula": "Rb2MgThTe4", "space_group": "P2/m", "property": "relaxed structure and formation energy", "method": {"name": "r²SCAN+rVV10", "program": "our DFT code"}, "notes": ["A learned potential took the relaxation's first steps, and DFT finished it. No distortion of lower symmetry was looked for, except any that an order of spins or orbitals brings, so the crystal may be unstable against one.", "The values with spin–orbit coupling rest on a further run, with no atom moved. All the others leave it out. In our tests on ThN and ThTe, the coupling raised the formation energy by 0.01 eV per atom in our DFT code, but by 0.06 and 0.03 in VASP.", "The hull is built from a list of measured and predicted phases of these elements, in the same method. Most of those were relaxed by a learned potential and then loosely by DFT, which in a few left the potential's cell as it was.", "In our tests the cohesive energies of Th to Cm missed by up to 1 eV per atom.", "A label such as Rb1 counts that element's sites, in the structure's order.", "The formation energy is relative to bcc Rb, hcp Mg, fcc Th and trigonal Te.", "Our list of phases has no other structure of this formula, so none was compared.", "Thorium has no stable isotope, so this crystal is radioactive.", "The gap in r²SCAN+rVV10 is typically 20 to 30% too narrow, by our tests.", "With spin–orbit coupling a gap in r²SCAN+rVV10 is usually too narrow, so it needn't be nearer the real one than the gap without."], "structure": {"cell": {"a": 7.736, "b": 4.538, "c": 8.853, "beta": 107.66}, "sites": [["Rb", "1a", 0, 0, 0], ["Rb", "1e", 0.5, 0.5, 0], ["Mg", "1f", 0, 0.5, 0.5], ["Th", "1g", 0.5, 0, 0.5], ["Te", "2m", 0.2235, 0, 0.6934], ["Te", "2n", 0.2602, 0.5, 0.2933]], "relaxed_in": "r²SCAN+rVV10", "before_relaxation": {"source": "a calculated one from the Alexandria database", "space_group": "P2/m", "cell": {"a": 7.823, "b": 4.578, "c": 8.977, "beta": 107.69}, "sites": [["Rb", "1a", 0, 0, 0], ["Rb", "1e", 0.5, 0.5, 0], ["Mg", "1f", 0, 0.5, 0.5], ["Th", "1g", 0.5, 0, 0.5], ["Te", "2m", 0.223, 0, 0.6897], ["Te", "2n", 0.2639, 0.5, 0.2956]]}}, "values": {"formation_energy_eV_per_atom": -1.323, "energy_above_hull_meV_per_atom": 32, "cohesive_energy_eV_per_atom": 3.8, "band_gap_eV": 1.58, "gap_is_direct": true, "least_direct_gap_eV": 1.58, "density_g_per_cm3": 5.26, "volume_Å3_per_atom": 37.02, "magnetic_order": "none", "formation_energy_with_spin_orbit_eV_per_atom": -1.318, "band_gap_with_spin_orbit_eV": 1.4, "least_direct_gap_with_spin_orbit_eV": 1.4, "dimensions_of_bonding": 3, "is_polar": false, "nearest_neighbours_Å": {"Mg–Te": 3.05, "Th–Te": 3.12, "Rb–Te": 3.57}, "neighbours": {"Rb1": "6 Te (4 at 3.57 and 2 at 3.63 Å) [RbTe₆ octahedron, angles 75 to 105°]", "Rb2": "6 Te (2 at 3.62 and 4 at 3.68 Å) [RbTe₆ octahedron, angles 76 to 104°]", "Mg": "6 Te (4 at 3.05 and 2 at 3.10 Å) [MgTe₆ octahedron, angles 84 to 96°]", "Th": "6 Te (2 at 3.12 and 4 at 3.14 Å) [ThTe₆ octahedron, angles 86 to 94°]", "Te1": "2 Mg at 3.05 Å, 1 Th at 3.12 Å and 3 Rb (1 at 3.63 and 2 at 3.68 Å)", "Te2": "1 Mg at 3.10 Å, 2 Th at 3.14 Å and 3 Rb (2 at 3.57 and 1 at 3.62 Å)"}, "lowest_mixture_of_other_formulas": [{"formula": "Rb2ThTe3", "space_group": "C2/m", "share_of_atoms": 0.562, "formation_energy_eV_per_atom": -1.46, "structure_is_by_analogy": true}, {"formula": "Rb2Mg3Te4", "space_group": "Ibam", "share_of_atoms": 0.281, "formation_energy_eV_per_atom": -1.181, "structure_is_by_analogy": true}, {"formula": "MgThTe3", "space_group": "Cmcm", "share_of_atoms": 0.156, "formation_energy_eV_per_atom": -1.288, "structure_is_from": "our own calculations"}], "energy_above_that_mixture_meV_per_atom": 32}, "notes_on_the_results": {"notes": ["Through its 6 Te, Mg shares edges with 2 Mg and 4 Th. Through its 6 Te, Th shares edges with 4 Mg and 2 Th. That count leaves out Rb.", "No moments survive from a start with parallel spins.", "The band gap is direct, at Γ."], "on_the_method": {"known_error": "On compounds with a large volume per atom in our tests, it missed measured formation enthalpies by 0.06 eV per atom and volumes by 1.7% on average. Its competing phases and elements may have used any of our builds. Put on one zero, their energies agreed within 0.13 meV per atom in nine of ten, but about one magnetic run in fifty ended in another state."}}, "run_times": {"relaxation_and_ground_state": ["The learned potential PET-MAD, first guess at the structure, which DFT may not use (8 atoms): 6 s on 4 vCPUs (AMD EPYC).", "Our DFT code, r²SCAN+rVV10 single point, 2 runs (8 atoms): 11 s (24 k-points) and 20 s (32 k-points, spin-polarised) on 4 vCPUs (Intel Xeon).", "Our DFT code, r²SCAN+rVV10 relaxation (8 atoms, 32 k-points, 7 steps): 25 s on 4 vCPUs (Intel Xeon).", "Our DFT code, r²SCAN+rVV10 relaxation (8 atoms, 140 k-points, 3 steps): 8 s on 16 vCPUs (Intel Xeon).", "Our DFT code, r²SCAN+rVV10 single point with band energies (8 atoms, 32 k-points, bands at 92 k-points): 7 s on 16 vCPUs (Intel Xeon).", "Our DFT code, r²SCAN+rVV10 single point with band energies (8 atoms, 32 k-points, bands at 5 k-points): 13 s on 4 vCPUs (Intel Xeon).", "Our DFT code, r²SCAN+rVV10+SOC single point with band energies, 2 runs (8 atoms, 24 k-points): 8 s (with a search for the band edges over many further k-points) and 13 s (bands at 14 k-points) on 16 vCPUs (Intel Xeon).", "Together these used 15 vCPU-minutes."]}}